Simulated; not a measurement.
{"material": "amorphous SiO₂/largely crystalline HfO₂ with an oxide layer of U, at 10.9×10¹⁴ cations/cm²", "family": "thinner and thicker dipole layers between amorphous silica and largely crystalline hafnia", "design": {"dopant": "U", "codopant": null, "share": 50, "cations": 12}, "added_cations_1e14_per_cm2": {"U": 10.88}, "method": "Learned potentials made this structure. NEP89 quenched the two films, and PET-MAD relaxed them, and then, with every mass set to 25 u, melted the middle of the stack at 5000 K, held it at 3200 K for 4.5 ps, cooled it to 1400 K in 9 ps and then to 100 K, and relaxed it. r²SCAN at 500 eV (PAW, Γ point, dipole correction) then relaxed it for up to 12 steps, towards 0.12 eV/Å. Atoms tagged 0 stayed where the potentials put them, and those tagged 2 moved as one body. The undoped stacks' and crystalline oxides' values were calculated beforehand in the DFT code, with the same PAW files. A threshold shift is the vacuum step of a blank, which is the same stack with a layer of HfO₂, less this stack's. The blank's layer has as many cations as this one. What HSE06 adds to the blank is taken from a blank with eight. No cell was tested for whether bonds still join the silica to the hafnia.", "check_against_measurements": "At this dose the method failed its check. With La, Al and Y, mean shifts from the blank were 0.37 V off, where predicting no shift gives 0.29, though the three came out in the measured order. From the stack with no layer, which wasn't the check's zero, they were 0.20 V off. The measured values were interpolated or scaled from other doses, and the other elements and quantities are unchecked at this one. No measured shift was compared for U.", "limits": "There is no silicon channel, gate metal or fixed charge, and the layer was put at the interface by hand. The potentials have no explicit long-range electrostatics. PET-MAD's energies favour large dipoles more than r²SCAN's do, so it probably exaggerates differences between layers. The slab's free faces can set its gap. The melt's height is fixed by an assumed volume for each oxide, which the added thickness mostly repeats.", "note": "This is one small glass. Its step scatters from glass to glass by 0.6 to 1.2 V, depending on the layer, so only the mean of many is a prediction. A state's shares are as the DFT code divides it among the atoms, and another division would give other shares.", "zero_of_the_shifts": "The blank only adds HfO₂ to HfO₂, which should shift nothing, yet its vacuum step lies 0.41 ± 0.05 V from that of the stack with no layer, for an unknown cause. So the zero of these shifts is unsure by about that much, and those from the blank were mostly more negative than the measured ones. This layer's mean shift is negative from the blank and positive from the stack with no layer, so the calculation doesn't show which way it moves a threshold.", "threshold_shift_of_all_cells_V": {"mean": -0.301, "standard_error": 0.068, "cells": 117, "mean_from_the_stack_with_no_layer": 0.096}, "r2SCAN": {"vacuum_step_hafnia_less_silica_eV": -1.361, "slab_gap_eV": 1.141, "highest_filled_state_shares": {"Si": 0.0, "O": 0.66, "Hf": 0.02, "U": 0.32}, "lowest_empty_state_shares": {"Si": 0.0, "O": 0.08, "Hf": 0.0, "U": 0.92}, "threshold_shift_V": -0.093, "largest_force_left_eV_per_angstrom": 1.416, "dopants": {"U": {"effective_coordination_number": 4.38, "oxygen_bond_angstrom": 2.004, "share_of_its_oxygens_on_Si": 0.27, "share_of_its_oxygens_on_Hf": 0.41}}, "Si_O_Si_bridges": 40, "oxygens_on_one_Si": 16, "O_O_bonds": 0}, "structure_from_the_learned_potentials": {"cell_angstrom": [10.5, 10.5, 33.0], "elements": "Si O O O O Si O Si O O O O O O O O Si O O O O Si Si O Si Si Si Si O O O O O O O O O Si O O O Si Si O O O Si O Si Si Si Si O O Si O O O O O O O Si Si O O Si Si O Si O O O O O O O Hf O O O O O O Hf Hf Hf Hf Hf Hf Hf O O Hf Hf Hf Hf Hf Hf Hf Hf Hf Hf O O O O O Hf O O O Hf O O Hf O O O O O O O O O O O O O Hf O O Hf O O O O O Hf O O O O O U O O O O O U O O O U O O U O O O O O U O O O O O O O U O O O U O O U U O O O O O U O O U O O U", "tags": "000001100110010111111111100010001000000110111110011101001001010011111110221112121112121112222121111112212212211121221112221222122211222211122112111111111111111111111111111111111111111111111111", "positions_angstrom": [[9.438, 1.567, 7.467], [3.667, 6.087, 7.627], [10.252, 8.343, 5.847], [7.912, 2.169, 7.62], [0.241, 3.894, 8.749], [3.979, 0.089, 13.634], [0.104, 0.266, 13.669], [0.986, 3.529, 7.375], [6.335, 0.138, 7.382], [7.25, 5.418, 10.811], [5.149, 2.75, 11.504], [3.45, 8.221, 9.15], [4.907, 9.695, 5.49], [5.954, 1.778, 9.299], [9.073, 8.654, 8.346], [5.387, 0.218, 19.037], [1.738, 6.671, 11.41], [6.745, 10.13, 16.224], [1.321, 5.839, 10.087], [10.149, 9.913, 16.054], [3.869, 9.429, 12.552], [6.331, 6.67, 10.474], [6.371, 4.726, 13.859], [0.955, 8.104, 11.445], [10.417, 5.119, 9.746], [6.342, 1.71, 7.737], [2.511, 9.424, 8.56], [1.383, 8.343, 6.05], [7.514, 6.408, 17.419], [2.467, 2.821, 7.498], [5.47, 8.047, 7.43], [5.261, 2.635, 6.921], [7.754, 2.892, 10.898], [9.355, 0.16, 6.687], [1.267, 4.969, 6.701], [10.402, 2.577, 6.611], [9.43, 6.233, 9.087], [3.481, 10.419, 5.902], [10.253, 1.352, 8.861], [1.79, 10.349, 9.646], [5.068, 6.237, 9.597], [2.72, 5.62, 6.38], [6.184, 4.397, 20.664], [9.699, 4.574, 11.115], [6.764, 0.652, 11.615], [5.436, 3.374, 14.091], [4.55, 3.633, 12.698], [7.583, 8.795, 6.102], [6.082, 9.27, 6.567], [6.406, 2.0, 10.814], [7.052, 0.43, 13.208], [8.68, 7.592, 9.435], [2.229, 6.995, 5.616], [1.314, 1.938, 11.143], [9.071, 9.065, 6.758], [2.196, 9.582, 5.332], [6.872, 5.435, 19.608], [1.453, 8.596, 7.656], [3.56, 4.339, 5.714], [7.092, 7.544, 9.357], [3.37, 10.364, 7.542], [10.068, 10.462, 11.109], [4.518, 7.212, 8.439], [3.714, 2.834, 6.401], [0.84, 8.393, 14.022], [8.888, 7.95, 10.987], [1.88, 2.381, 12.628], [8.158, 4.313, 11.521], [0.251, 7.885, 19.03], [0.589, 0.814, 10.178], [2.75, 10.048, 17.653], [3.457, 1.497, 5.471], [0.206, 9.768, 25.642], [3.711, 1.994, 25.85], [6.431, 5.903, 14.907], [5.743, 3.175, 24.035], [2.47, 5.626, 23.109], [7.209, 0.522, 27.231], [0.306, 3.368, 22.048], [7.205, 9.768, 25.644], [7.4, 3.917, 21.723], [4.154, 1.6, 17.081], [2.023, 3.276, 23.961], [5.457, 6.929, 27.662], [7.26, 4.845, 23.585], [3.709, 0.52, 27.229], [9.626, 7.198, 17.283], [5.282, 7.116, 22.402], [9.147, 7.286, 22.392], [1.957, 8.359, 26.126], [8.958, 3.112, 26.146], [8.956, 4.486, 27.615], [1.959, 1.672, 27.666], [6.861, 7.698, 15.889], [5.458, 8.359, 26.126], [0.23, 9.84, 23.523], [4.82, 1.404, 20.584], [3.914, 4.32, 23.414], [6.877, 7.484, 19.194], [0.647, 4.877, 23.379], [3.624, 9.606, 23.455], [7.207, 5.778, 27.241], [3.707, 5.779, 27.24], [5.284, 8.472, 23.932], [8.957, 6.928, 27.661], [5.456, 9.733, 27.593], [0.31, 6.285, 21.864], [1.955, 4.486, 27.615], [5.459, 3.11, 26.147], [1.32, 5.79, 12.691], [3.797, 2.802, 22.05], [1.855, 0.569, 23.276], [0.207, 5.778, 27.239], [7.01, 3.451, 17.099], [3.706, 4.518, 25.661], [0.208, 0.522, 27.229], [8.425, 8.667, 18.2], [8.419, 0.408, 20.147], [9.014, 2.996, 19.617], [0.206, 4.52, 25.66], [5.457, 4.487, 27.615], [7.208, 4.52, 25.66], [9.144, 0.724, 22.946], [0.208, 1.997, 25.851], [8.96, 9.731, 27.594], [1.956, 6.928, 27.66], [10.485, 8.874, 21.77], [3.708, 7.242, 25.844], [0.207, 7.242, 25.843], [8.958, 8.357, 26.126], [5.386, 5.692, 23.951], [3.319, 6.864, 11.529], [1.96, 3.111, 26.146], [8.959, 1.671, 27.668], [7.207, 7.241, 25.843], [7.21, 1.996, 25.852], [5.026, 5.12, 21.569], [9.527, 5.411, 16.141], [1.952, 2.047, 21.993], [5.46, 1.671, 27.668], [1.959, 9.733, 27.595], [2.817, 1.63, 20.01], [5.52, 7.775, 20.518], [3.703, 9.767, 25.641], [9.726, 9.511, 19.678], [2.074, 9.209, 20.361], [8.753, 7.876, 15.615], [9.507, 6.744, 13.394], [0.29, 1.087, 20.973], [8.025, 1.512, 13.935], [1.454, 9.385, 15.698], [3.525, 9.98, 15.121], [6.002, 7.588, 11.764], [9.169, 8.502, 23.991], [9.1, 2.118, 21.289], [0.965, 7.516, 16.43], [2.896, 1.243, 13.259], [1.982, 7.441, 20.659], [4.118, 0.078, 21.844], [8.424, 2.945, 23.953], [9.198, 5.575, 23.685], [1.372, 3.076, 18.074], [5.684, 8.397, 14.444], [5.07, 10.346, 17.074], [7.8, 4.388, 13.123], [8.369, 8.026, 20.593], [5.537, 0.55, 13.851], [5.215, 5.172, 12.657], [3.194, 7.166, 14.419], [1.571, 4.978, 15.34], [3.429, 7.949, 22.19], [9.846, 8.889, 12.484], [2.958, 3.63, 12.56], [0.653, 2.823, 13.589], [5.699, 3.092, 19.898], [2.071, 1.429, 17.996], [1.823, 8.654, 24.057], [0.262, 0.239, 18.475], [4.489, 7.453, 13.132], [7.004, 1.323, 23.718], [9.466, 2.64, 16.292], [5.357, 0.566, 24.076], [8.013, 9.569, 13.239], [6.658, 1.294, 21.784], [7.257, 6.611, 22.481], [9.94, 1.517, 14.922], [1.437, 1.106, 15.917], [5.679, 8.24, 17.564], [0.322, 5.897, 14.476], [2.336, 5.78, 20.129], [9.584, 5.456, 18.659], [8.325, 4.373, 17.837]]}, "structure_after_r2SCAN": {"cell_angstrom": [10.5, 10.5, 33.0], "elements": "Si O O O O Si O Si O O O O O O O O Si O O O O Si Si O Si Si Si Si O O O O O O O O O Si O O O Si Si O O O Si O Si Si Si Si O O Si O O O O O O O Si Si O O Si Si O Si O O O O O O O Hf O O O O O O Hf Hf Hf Hf Hf Hf Hf O O Hf Hf Hf Hf Hf Hf Hf Hf Hf Hf O O O O O Hf O O O Hf O O Hf O O O O O O O O O O O O O Hf O O Hf O O O O O Hf O O O O O U O O O O O U O O O U O O U O O O O O U O O O O O O O U O O O U O O U U O O O O O U O O U O O U", "tags": "000001100110010111111111100010001000000110111110011101001001010011111110221112121112121112222121111112212212211121221112221222122211222211122112111111111111111111111111111111111111111111111111", "positions_angstrom": [[9.438, 1.567, 7.467], [3.667, 6.087, 7.627], [10.252, 8.343, 5.847], [7.912, 2.169, 7.62], [0.241, 3.894, 8.749], [3.91, -0.018, 13.777], [-0.278, 0.219, 14.244], [0.986, 3.529, 7.375], [6.335, 0.138, 7.382], [7.254, 5.56, 10.951], [5.097, 2.698, 11.533], [3.45, 8.221, 9.15], [4.907, 9.695, 5.49], [5.907, 1.804, 9.282], [9.073, 8.654, 8.346], [4.741, 0.472, 19.5], [1.631, 6.459, 11.671], [5.935, 10.991, 16.604], [1.247, 5.803, 10.244], [10.09, 9.806, 16.84], [3.588, 9.17, 12.901], [6.31, 6.792, 10.585], [6.413, 4.57, 14.01], [1.082, 8.002, 11.78], [10.379, 5.097, 9.768], [6.342, 1.71, 7.737], [2.511, 9.424, 8.56], [1.383, 8.343, 6.05], [7.665, 6.688, 17.842], [2.467, 2.821, 7.498], [5.47, 8.047, 7.43], [5.261, 2.635, 6.921], [7.643, 2.986, 10.891], [9.355, 0.16, 6.687], [1.267, 4.969, 6.701], [10.402, 2.577, 6.611], [9.43, 6.233, 9.087], [3.481, 10.419, 5.902], [10.253, 1.352, 8.861], [1.776, 10.316, 9.656], [5.126, 6.305, 9.62], [2.72, 5.62, 6.38], [5.875, 4.739, 20.902], [9.641, 4.536, 11.108], [6.779, 0.659, 11.522], [5.486, 3.193, 14.147], [4.589, 3.546, 12.786], [7.583, 8.795, 6.102], [6.082, 9.27, 6.567], [6.362, 2.021, 10.79], [7.004, 0.343, 13.104], [8.723, 7.618, 9.482], [2.229, 6.995, 5.616], [1.441, 1.986, 11.027], [9.071, 9.065, 6.758], [2.196, 9.582, 5.332], [6.68, 5.745, 19.922], [1.453, 8.596, 7.656], [3.56, 4.339, 5.714], [7.13, 7.73, 9.571], [3.37, 10.364, 7.542], [10.226, 10.538, 11.294], [4.518, 7.212, 8.439], [3.714, 2.834, 6.401], [1.271, 8.745, 14.292], [9.151, 7.957, 10.995], [1.953, 2.3, 12.559], [8.11, 4.364, 11.567], [-0.04, 8.501, 19.243], [0.628, 0.838, 10.168], [2.435, 10.255, 17.832], [3.457, 1.497, 5.471], [-0.176, 9.993, 25.942], [3.328, 2.22, 26.15], [6.431, 5.614, 15.205], [5.364, 3.405, 24.321], [2.121, 5.985, 23.571], [6.827, 0.747, 27.53], [-0.056, 3.651, 22.457], [6.823, 9.993, 25.943], [7.037, 4.165, 21.979], [3.484, 2.028, 17.627], [1.691, 3.534, 24.276], [5.075, 7.154, 27.961], [6.867, 5.052, 23.884], [3.326, 0.746, 27.529], [9.408, 7.925, 17.372], [4.959, 7.435, 22.682], [8.802, 7.497, 22.731], [1.575, 8.584, 26.426], [8.576, 3.338, 26.446], [8.574, 4.712, 27.915], [1.577, 1.897, 27.966], [6.491, 7.432, 16.246], [5.076, 8.584, 26.426], [-0.181, 10.16, 23.827], [4.302, 1.883, 20.944], [3.575, 4.656, 23.726], [6.692, 7.772, 19.53], [0.314, 5.176, 23.741], [3.146, 9.901, 23.8], [6.825, 6.004, 27.54], [3.325, 6.004, 27.54], [4.933, 8.827, 24.201], [8.575, 7.153, 27.961], [5.074, 9.958, 27.893], [-0.026, 6.492, 22.169], [1.573, 4.712, 27.915], [5.076, 3.336, 26.447], [1.07, 5.606, 12.926], [3.346, 3.267, 22.265], [1.44, 0.849, 24.069], [-0.175, 6.003, 27.539], [7.674, 3.558, 17.746], [3.323, 4.744, 25.961], [-0.174, 0.747, 27.529], [8.11, 9.226, 18.627], [8.137, 0.975, 20.645], [8.934, 3.536, 20.247], [-0.176, 4.745, 25.959], [5.075, 4.712, 27.914], [6.826, 4.746, 25.96], [8.338, 0.731, 23.54], [-0.174, 2.222, 26.15], [8.578, 9.956, 27.894], [1.574, 7.153, 27.959], [10.155, 9.05, 22.111], [3.326, 7.468, 26.144], [-0.176, 7.467, 26.142], [8.576, 8.583, 26.426], [5.033, 5.998, 24.271], [3.246, 6.537, 11.757], [1.577, 3.336, 26.446], [8.576, 1.896, 27.968], [6.825, 7.467, 26.143], [6.827, 2.222, 26.151], [4.762, 5.456, 21.869], [9.655, 6.036, 16.33], [1.674, 2.158, 22.614], [5.078, 1.896, 27.968], [1.576, 9.959, 27.894], [2.247, 2.158, 20.186], [5.362, 8.153, 20.853], [3.321, 9.992, 25.941], [9.39, 9.962, 20.089], [1.594, 9.672, 20.757], [8.085, 8.392, 15.902], [9.756, 7.344, 13.822], [-0.16, 1.165, 22.004], [7.864, 1.482, 13.904], [1.337, 9.748, 15.97], [3.468, 10.251, 15.374], [5.865, 7.606, 11.906], [8.834, 8.713, 24.311], [8.736, 2.584, 21.882], [0.939, 7.744, 16.604], [2.873, 1.109, 13.204], [1.503, 7.867, 21.081], [3.162, 0.749, 22.27], [8.058, 3.148, 24.11], [8.83, 5.784, 23.995], [0.257, 3.481, 18.147], [5.343, 8.175, 14.768], [4.482, 10.556, 17.558], [7.814, 4.377, 13.183], [8.113, 8.335, 20.928], [5.491, 0.314, 13.717], [5.263, 5.085, 12.831], [3.001, 6.659, 14.538], [1.522, 4.735, 15.709], [3.165, 8.375, 22.393], [9.925, 8.914, 12.611], [2.992, 3.568, 12.692], [0.647, 2.623, 13.446], [5.263, 3.442, 20.185], [1.583, 2.041, 18.273], [1.419, 8.87, 24.299], [-0.012, 0.918, 19.111], [4.36, 7.259, 13.305], [6.504, 1.267, 24.092], [9.341, 3.44, 15.649], [4.734, 0.894, 24.457], [7.965, 9.518, 13.103], [5.993, 1.509, 22.159], [6.916, 6.86, 22.815], [9.725, 1.916, 14.868], [1.004, 1.48, 16.236], [5.522, 8.414, 17.822], [0.759, 6.22, 14.941], [2.27, 6.368, 20.465], [9.937, 6.049, 18.972], [8.907, 4.725, 18.267]]}, "run_times": ["melt and quench of 2 cells with the learned potential PET-MAD, 64 runs (192 atoms): 3,184 to 7,906 s each on 4 vCPUs (AMD EPYC, Intel Xeon).", "r²SCAN relaxation, 128 runs (192 atoms): 1,016 to 10,690 s each on 16 vCPUs (AMD EPYC, Intel Xeon).", "HSE06 single point, 4 runs (192 atoms): 844 to 1,442 s each on 16 vCPUs (AMD EPYC)."]}